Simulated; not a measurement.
{"subject": "Diffusion of one Cu adatom on Mg(0001)", "series": ["Adatoms on Mg(0001), in which the adatom changes", "Cu adatoms on metals' close-packed faces, in which the substrate's metal changes"], "substrate": "The cell has Mg₆₄ and one adatom, in 12.71 × 12.71 Å at 60°, and is 23.2 Å high. It was cut from the hcp crystal (a = 3.177 Å in r²SCAN+rVV10, and r²SCAN+rVV10's c/a of 1.618), with close-packed rows along x, and its lowest 32 atoms are held. The clean slab was relaxed in each semilocal method, also from one random shake, which found nothing lower by over 0.02 eV. No other reconstruction was tried, whatever the real face does.", "method": {"r²SCAN+rVV10": "Plane-wave PAW in the DFT code, with a cutoff of 450 eV (the middle of a smooth one), 3 × 3 k-points centred on Γ, Gaussian smearing of 0.15 eV extrapolated to zero, and a dipole correction. Sites and saddles were run without spin, unless a test of each found a lower magnetic state. Each site and saddle is converged to 0.03 eV/Å on DFT's own forces, and each saddle's DFT curvature along its path is negative or nearly zero, unless a doubt says otherwise. Forces had an SCF tolerance of 1e-6 eV an atom, which is looser than the default. Each energy had the default, and the program's search for lower electronic states.", "PBEsol": "Converged in the same way at its own lattice constant (-0.0%), with a cutoff of 420 eV. Its points began at r²SCAN+rVV10's, and it had no search of its own for other sites or paths.", "RPBE": "Converged in the same way at its own lattice constant (+1.7%), with a cutoff of 420 eV. Its points began at r²SCAN+rVV10's, and it had no search of its own for other sites or paths.", "search": "The learned potential PET-MAD-S v1.6.0, corrected to this case's 14 r²SCAN+rVV10 points, proposed the structures. From 6 unlike places it found 3 sites and traced 2 paths between sites. Exchange with the surface's atoms isn't covered. Every energy here is DFT's, but which sites a saddle joins, and the stability of each point in other directions, rest on that corrected potential.", "left_out": "The energies have no zero-point or thermal part, and no spin–orbit coupling. The cell is neutral, and the surface has no defects but those named."}, "known_errors": ["Against 87 measured barriers on flat faces, mostly of metals, r²SCAN+rVV10's median error is 26% (0.08 eV), more often too high than too low, which misses our mark of 20%. Between cases that share an adatom or a substrate and differ by over 0.1 eV, it has the right order in 169 of 186 pairs, with a mean error of 47% of the mean difference. The measurements have errors too, and those of different laboratories sometimes differ severalfold. On the 67 that all three have, the median errors are 25% in r²SCAN+rVV10, 26% in PBEsol and 19% in RPBE.", "Against 26 measured adsorption energies of metal atoms, nearly all on metals, r²SCAN+rVV10's median error is 26% (0.53 eV; always guessing the measured median gives 15%), and it binds too strongly in 21. That misses our mark of 10%.", "A harder search from other starts, begun on another potential, was made for 24 random cases of this sort. It changed none of 31 barriers by over 0.03 eV, and 2 more had a value in only one of the searches. Rearranged structures are only met by chance, and it met one over 0.1 eV below the usual search's lowest in 1 of those cases. In one its lowest site was 1.6 eV (20%) higher.", "In 15 random cases on flat metals, two more layers with a finer k-mesh and more vacuum changed barriers by a mean of 0.01 eV (2% of their mean size) and at most 0.03 eV, and adsorption energies by a mean of 0.04 eV (1% or less of their mean size) and at most 0.14 eV. In 1 case the larger cell gave no barrier. In one more the two cells' lowest sites were unlike structures, 2.8 eV apart.", "In 11 random cases on flat metals, a wider cell changed barriers by a mean of 0.01 eV (3% of their mean size) and at most 0.07 eV, and adsorption energies by a mean of 0.04 eV (1% of their mean size) and at most 0.11 eV. In one more the two cells' lowest sites were unlike structures, 1.1 eV apart."], "meanings": "An adsorption energy is from the clean slab and the free atom, and is negative where the atom binds. A barrier for hopping is the highest saddle on the lowest route that was found from the adatom's lowest site to a copy of it, less that site's energy. A structure counts as rearranged, and not as a site, if an atom of the slab has left its place, or if the adatom lies over 2 Å below where it would touch the slab from above (by covalent radii).", "doubts": ["Some of these results are doubtful; see the notes after them."], "energies_eV": {"barrier for hopping, in the easiest direction": {"r²SCAN+rVV10": 0.017, "PBEsol": 0.01, "RPBE": 0.028}, "adsorption energy": {"r²SCAN+rVV10": -2.733, "PBEsol": -2.779, "RPBE": -2.206}, "adsorption energy in the rearranged structure": {"r²SCAN+rVV10": -3.471}}, "agreement_between_methods": ["The barrier for hopping spans 0.018 eV among these 3 methods, or 98% of their mean size.", "The adsorption energy spans 0.573 eV among these 3 methods, or 22% of their mean size.", "They agree on the sign of each energy that more than one of them gives."], "rates_per_second": {"about": "At 25, 100, 250 and 400 °C, for crossing one copy of that saddle from the site that its barrier counts from, by transition-state theory with no tunnelling or recrossing. Every method takes r²SCAN+rVV10's prefactors, which treat the adatom alone, on a held slab, as a quantum harmonic oscillator. The prefactors haven't been checked against measurements, and an error of 0.1 eV in a barrier changes a rate 49-fold at 25 °C and 5.6-fold at 400 °C.", "hopping, in the easiest direction": {"prefactor": "2.1e12, 2.1e12, 2.1e12, 2.1e12 (from vibrations of 2.7, 2.7 and 4.0 THz at the site, and 3.5 and 4.0 THz across the saddle)", "note": "The barrier is under 3 kT from 25 °C in r²SCAN+rVV10, PBEsol and RPBE. The motion is then no longer by separate hops, and the rate is only a scale.", "r²SCAN+rVV10": "1.1e12, 1.2e12, 1.4e12, 1.5e12", "PBEsol": "1.4e12, 1.5e12, 1.7e12, 1.7e12", "RPBE": "7.0e11, 8.7e11, 1.1e12, 1.3e12", "fastest_over_slowest": "2, 1.8, 1.5, 1.4"}}, "routes_in_r²SCAN+rVV10": {"barrier for hopping, in the easiest direction": "Routes of this height span the whole plane. On the corrected potential one of them has 4 moves, of 0.9, 1.0, 1.0 and 0.9 Å, and advances by (-3.2, 0.0) Å."}, "sites_and_saddles_in_r²SCAN+rVV10": {"lowest site": {"place": "an hcp hollow (above an atom of the second layer)", "nearest_neighbours_A": "2 Mg at 2.53, 1 Mg at 2.54", "height_over_the_clean_slab's_outermost_atom_A": 1.57, "most_displaced_atom_of_the_slab": "Mg, by 0.13 Å", "adatom's_Hirshfeld_moment_muB": 0.0, "change_in_the_work_function_eV": -0.05, "atoms_around_the_adatom_A": "Cu 0.00 0.00 0.00; Mg 0.01 1.90 -1.66; Mg -1.65 -0.97 -1.66; Mg 1.66 -0.96 -1.66; Mg -3.16 1.82 -1.55; Mg 3.18 1.82 -1.56; Mg 0.01 -3.67 -1.56"}, "saddle of the hop": {"energy_over_the_lowest_site_eV": 0.017, "place": "0.3 Å from a bridge", "nearest_neighbours_A": "2 Mg at 2.47, 1 Mg at 2.72", "height_over_the_clean_slab's_outermost_atom_A": 1.52, "most_displaced_atom_of_the_slab": "Mg, by 0.26 Å", "adatom's_Hirshfeld_moment_muB": 0.0, "change_in_the_work_function_eV": -0.04, "adatom's_rough_share_of_the_motion_along_the_path": 0.75, "atoms_around_the_adatom_A": "Cu 0.00 0.00 0.00; Mg 1.16 1.35 -1.72; Mg -0.58 -1.68 -1.72; Mg -2.01 1.16 -1.42; Mg 2.55 -1.47 -1.39; Mg -0.52 4.00 -1.53; Mg -3.72 -1.55 -1.53"}, "other site 1": {"energy_over_the_lowest_site_eV": 0.0, "place": "an fcc hollow (above no atom of the second layer)", "nearest_neighbours_A": "3 Mg at 2.53", "height_over_the_clean_slab's_outermost_atom_A": 1.59, "most_displaced_atom_of_the_slab": "Mg, by 0.11 Å", "adatom's_Hirshfeld_moment_muB": 0.0, "change_in_the_work_function_eV": -0.05, "atoms_around_the_adatom_A": "Cu 0.00 0.00 0.00; Mg 1.64 0.94 -1.68; Mg -1.65 0.94 -1.68; Mg -0.01 -1.90 -1.67; Mg -0.01 3.67 -1.58; Mg 3.17 -1.84 -1.58; Mg -3.19 -1.84 -1.58"}, "rearranged structure": {"energy_over_the_lowest_site_eV": -0.738, "place": "beneath the surface", "nearest_neighbours_A": "1 Mg at 2.46, 2 Mg at 2.55, 2 Mg at 2.61", "height_over_the_clean_slab's_outermost_atom_A": -0.86, "most_displaced_atom_of_the_slab": "Mg, by 1.28 Å, with its neighbours 1 Cu at 2.46 Å", "adatom's_Hirshfeld_moment_muB": 0.0, "change_in_the_work_function_eV": -0.15, "atoms_around_the_adatom_A": "Cu 0.00 0.00 0.00; Mg 0.00 -1.38 2.04; Mg -1.68 0.07 -1.92; Mg 1.68 0.07 -1.92; Mg -1.59 1.87 0.91; Mg 1.59 1.87 0.91; Mg 0.00 -2.53 -1.54; Mg -2.91 -0.93 0.75; Mg 2.92 -0.93 0.75; Mg 0.00 2.70 -1.72"}}, "clean_surface": {"work_function_eV": {"r²SCAN+rVV10": 3.96, "PBEsol": 3.86, "RPBE": 3.73}}, "free_atom": {"moment_muB": {"r²SCAN+rVV10": 1.0, "PBEsol": 1.0, "RPBE": 1.0}}, "notes_on_the_results": {"doubts": ["The search met a structure in which the atom has gone beneath the surface, or displaced or reacted with its atoms, and which is 0.74 eV lower in r²SCAN+rVV10. So any barriers are those of a metastable adatom, and the barrier to that structure, which wasn't calculated, may be lower."]}, "run_times": ["r²SCAN+rVV10 relaxation of a bulk metal in the DFT code (2 atoms): 15 s on 8 vCPUs (AMD EPYC).", "r²SCAN+rVV10 relaxation of a clean slab (64 atoms): 142 s on 16 vCPUs (AMD EPYC).", "search for sites and paths on the learned potential PET-MAD-S v1.6.0 (65 atoms): 64 s on 8 vCPUs (AMD EPYC).", "r²SCAN+rVV10 single points that steer the search in the DFT code, 2 runs (65 atoms): 38 to 103 s each on 16 vCPUs (AMD EPYC, Intel Xeon).", "search for sites and paths on the learned potential PET-MAD-S v1.6.0, corrected to the DFT points so far, 6 runs (65 atoms): 100 to 159 s each on 8 vCPUs (AMD EPYC).", "r²SCAN+rVV10 points that settle a minimum, and its search for lower states, in the DFT code, 3 runs (65 atoms): 191 to 366 s each on 16 vCPUs (AMD EPYC, Intel Xeon).", "r²SCAN+rVV10 points that settle a saddle, and its search for lower states, in the DFT code, 2 runs (65 atoms): 389 to 485 s each on 16 vCPUs (AMD EPYC 9755).", "r²SCAN+rVV10 single point of a clean slab, with the search for lower states, in the DFT code (64 atoms): 157 s on 16 vCPUs (AMD EPYC).", "r²SCAN+rVV10 states of a free atom in the DFT code (1 atoms): 31 s on 8 vCPUs (AMD EPYC).", "r²SCAN+rVV10 single points for the adatom's vibrations in the DFT code, 2 runs (65 atoms): 178 to 322 s each on 16 vCPUs (AMD EPYC, Intel Xeon).", "PBEsol relaxation of a bulk metal in the DFT code (2 atoms): 7 s on 8 vCPUs (AMD EPYC).", "PBEsol relaxation of a clean slab, 2 runs (64 atoms): 26 to 138 s each on 16 vCPUs (AMD EPYC, Intel Xeon).", "PBEsol single point of a clean slab, with the search for lower states, in the DFT code (64 atoms): 162 s on 16 vCPUs (Intel Xeon).", "PBEsol states of a free atom in the DFT code (1 atoms): 11 s on 8 vCPUs (AMD EPYC).", "PBEsol points that settle a minimum, and its search for lower states, in the DFT code, 3 runs (65 atoms): 153 to 380 s each on 16 vCPUs (Intel Xeon, Intel Xeon 6975P-C).", "PBEsol points that settle a saddle, and its search for lower states, in the DFT code, 2 runs (65 atoms): 193 to 264 s each on 16 vCPUs (AMD EPYC 9755, Intel Xeon).", "RPBE relaxation of a bulk metal in the DFT code (2 atoms): 7 s on 8 vCPUs (AMD EPYC).", "RPBE relaxation of a clean slab, 2 runs (64 atoms): 17 to 274 s each on 16 vCPUs (AMD EPYC, Intel Xeon).", "RPBE single point of a clean slab, with the search for lower states, in the DFT code (64 atoms): 136 s on 16 vCPUs (AMD EPYC).", "RPBE states of a free atom in the DFT code (1 atoms): 11 s on 8 vCPUs (AMD EPYC).", "RPBE points that settle a minimum, and its search for lower states, in the DFT code, 3 runs (65 atoms): 199 to 363 s each on 16 vCPUs (AMD EPYC 9755, Intel Xeon).", "RPBE points that settle a saddle, and its search for lower states, in the DFT code, 2 runs (65 atoms): 158 to 231 s each on 16 vCPUs (AMD EPYC, AMD EPYC 9755).", "r²SCAN+rVV10 points that settle a minimum, and its search for lower states, in the DFT code (65 atoms): 32 s on one H100."]}